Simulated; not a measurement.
{"material": "amorphous SiO₂/largely crystalline HfO₂ with an oxide layer of 50% Be and 50% P", "family": "dipole layers between amorphous silica and largely crystalline hafnia", "design": {"dopant": "Be", "codopant": "P", "share": 50}, "added_cations_1e14_per_cm2": {"Be": 3.63, "P": 3.63}, "method": "Learned potentials made this structure. NEP89 quenched the two films, and PET-MAD relaxed them, and then, with every mass set to 25 u, melted the middle of the stack at 5000 K, held it at 3200 K for 4.5 ps, cooled it to 1400 K in 9 ps and then to 100 K, and relaxed it. r²SCAN at 500 eV (PAW, Γ point, dipole correction) then relaxed it for up to 12 steps, towards 0.12 eV/Å. Atoms tagged 0 stayed where the potentials put them, and those tagged 2 moved as one body. The undoped stacks' and crystalline oxides' values were calculated beforehand in the DFT code, with the same PAW files. A threshold shift is the vacuum step of a blank, which is the same stack with a layer of HfO₂, less this stack's. In trials with P alone, no chain of bonds joined the silica to the hafnia in 3 of 16 cells. The shift of such a cell is that of two separate faces with the oxide between them, and not of a bonded gate stack.", "check_against_measurements": "This method missed its check: for six elements, differences between mean shifts were 0.32 V off, where 0.25 was allowed and predicting no change gives 0.44. That supports a large change's direction, and not its size. The other quantities are unchecked. No measured shift was compared for Be. No measured shift was compared for P.", "limits": "There is no silicon channel, gate metal or fixed charge, and the layer was put at the interface by hand. The potentials have no explicit long-range electrostatics. PET-MAD's energies favour large dipoles more than r²SCAN's do, so it probably exaggerates differences between layers. The slab's free faces can set its gap. The melt's height is fixed by an assumed volume for each oxide, which the added thickness mostly repeats.", "note": "This is one small glass. Its step scatters from glass to glass by 0.6 to 1.2 V, depending on the layer, so only the mean of many is a prediction. A state's shares are as the DFT code divides it among the atoms, and another division would give other shares.", "zero_of_the_shifts": "The blank only adds HfO₂ to HfO₂, which should shift nothing, yet its vacuum step lies 0.26 ± 0.05 V from that of the stack with no layer, for an unknown cause. So the zero of these shifts is unsure by about that much, and those from the blank were mostly more negative than the measured ones. This layer's mean shift is negative from the blank and positive from the stack with no layer, so the calculation doesn't show which way it moves a threshold.", "threshold_shift_of_all_cells_V": {"mean": -0.254, "standard_error": 0.106, "cells": 126, "mean_from_the_stack_with_no_layer": 0.026}, "r2SCAN": {"vacuum_step_hafnia_less_silica_eV": -3.168, "slab_gap_eV": 3.101, "highest_filled_state_shares": {"O": 0.95, "Si": 0.03, "Hf": 0.0, "P": 0.0, "Be": 0.02}, "lowest_empty_state_shares": {"O": 0.39, "Si": 0.0, "Hf": 0.61, "P": 0.0, "Be": 0.0}, "threshold_shift_V": 1.798, "largest_force_left_eV_per_angstrom": 0.1, "dopants": {"Be": {"effective_coordination_number": 2.84, "oxygen_bond_angstrom": 1.547, "share_of_its_oxygens_on_Si": 0.18, "share_of_its_oxygens_on_Hf": 0.55}, "P": {"effective_coordination_number": 3.89, "oxygen_bond_angstrom": 1.538, "share_of_its_oxygens_on_Si": 0.06, "share_of_its_oxygens_on_Hf": 0.69}}, "Si_O_Si_bridges": 46, "oxygens_on_one_Si": 4, "O_O_bonds": 0}, "structure_from_the_learned_potentials": {"cell_angstrom": [10.5, 10.5, 29.0], "elements": "O O Si O O O O Si Si O O Si O O O Si O O Si Si Si O O Si O O O Si O O Si Si O O O O O Si Si O O O Si Si O O Si O O Si O O O O O O O O O Si O Si Si O O O O Si Si O O Si Hf O O O Hf Hf O O O Hf O Hf O Hf Hf O O Hf Hf O O O O Hf O O O O Hf Hf O Hf Hf O O O O O O O O O Hf Hf Hf Hf O O O O O Hf O O Hf O O O O Hf O O O Hf Hf O O O Hf O O O P P O Be O Be O Be Be O P O O O P O O O O O O O", "tags": "1000101110101100011011011111001100111011010100010001010111100101000010001122121211112122222221222112121221121122111212221221111111121222112212211111111111111111111111", "positions_angstrom": [[9.657, 2.658, 10.664], [0.514, 7.755, 8.015], [7.578, 5.099, 6.054], [5.448, 2.96, 7.408], [10.381, 10.455, 10.868], [6.96, 9.418, 5.836], [9.641, 8.053, 11.904], [8.648, 3.655, 11.547], [2.526, 0.646, 9.365], [1.35, 4.02, 5.469], [0.277, 10.181, 13.42], [0.034, 3.964, 6.454], [1.249, 1.617, 9.439], [3.995, 8.777, 12.224], [3.249, 5.728, 5.7], [6.077, 6.374, 8.307], [7.47, 6.648, 5.48], [9.856, 6.418, 9.728], [10.237, 1.304, 9.99], [3.808, 7.034, 6.464], [5.898, 4.49, 10.587], [7.3, 3.68, 10.619], [5.039, 7.69, 5.635], [7.099, 9.721, 11.73], [0.983, 6.285, 11.76], [7.354, 9.037, 10.233], [6.159, 0.398, 11.012], [4.308, 5.333, 12.94], [6.71, 7.757, 7.74], [0.316, 5.029, 7.645], [6.217, 10.049, 9.558], [3.609, 9.138, 10.72], [4.504, 6.445, 7.838], [2.979, 3.756, 7.54], [8.573, 3.052, 13.021], [2.931, 0.102, 10.827], [9.071, 5.242, 11.811], [4.164, 3.02, 8.365], [9.94, 6.532, 11.355], [8.394, 10.286, 12.463], [4.05, 3.232, 5.217], [1.938, 5.799, 9.384], [5.555, 2.891, 5.801], [9.886, 9.659, 12.201], [9.461, 0.794, 8.648], [3.743, 1.508, 8.773], [9.966, 0.881, 7.118], [4.81, 9.205, 9.592], [0.534, 10.145, 6.806], [2.902, 4.169, 5.949], [2.411, 9.718, 8.545], [6.096, 5.974, 9.875], [6.595, 4.036, 5.289], [5.556, 4.633, 12.173], [0.008, 2.388, 6.841], [6.447, 8.734, 12.855], [4.847, 6.72, 13.682], [3.464, 5.806, 11.643], [2.558, 7.975, 10.391], [0.559, 6.25, 8.656], [9.084, 4.483, 5.888], [4.98, 8.298, 13.36], [1.488, 8.949, 7.459], [4.711, 3.754, 9.723], [8.576, 0.774, 6.308], [6.12, 1.372, 5.626], [6.996, 5.216, 7.589], [7.029, 0.372, 6.562], [2.27, 6.454, 10.831], [2.605, 8.134, 6.573], [6.599, 0.377, 8.187], [6.583, 7.89, 6.116], [2.241, 2.968, 14.817], [3.377, 8.911, 20.158], [6.491, 5.506, 23.775], [1.572, 0.258, 21.969], [1.549, 5.352, 18.255], [2.683, 9.005, 22.251], [3.307, 1.063, 14.425], [9.349, 3.756, 21.771], [0.692, 6.791, 16.909], [9.381, 7.344, 19.616], [0.198, 1.926, 19.991], [9.361, 3.791, 19.63], [4.048, 2.008, 23.74], [1.409, 8.956, 17.576], [0.096, 0.254, 23.356], [4.102, 0.258, 21.775], [9.297, 2.007, 23.731], [2.686, 2.007, 22.26], [7.933, 5.505, 22.247], [9.296, 5.51, 23.727], [6.492, 9.001, 23.776], [2.371, 0.102, 18.462], [1.24, 2.006, 23.783], [5.347, 0.252, 23.36], [4.099, 3.755, 21.776], [5.163, 2.086, 18.835], [8.155, 1.992, 19.975], [6.818, 3.753, 21.968], [4.222, 3.706, 19.683], [5.346, 7.253, 23.354], [8.329, 7.237, 18.006], [5.347, 3.754, 23.361], [7.934, 2.005, 22.253], [8.113, 4.131, 17.979], [0.306, 3.726, 18.221], [1.569, 3.756, 21.97], [2.02, 2.058, 16.487], [10.307, 0.914, 17.742], [9.346, 7.254, 21.764], [6.819, 0.254, 21.966], [8.161, 5.515, 20.115], [0.157, 5.788, 19.603], [9.43, 0.426, 19.666], [0.094, 3.755, 23.359], [4.207, 7.099, 19.553], [2.683, 5.507, 22.254], [1.238, 5.508, 23.777], [9.35, 0.259, 21.768], [4.949, 6.721, 17.458], [4.097, 7.253, 21.77], [6.491, 2.002, 23.78], [3.99, 0.241, 19.668], [2.942, 1.988, 20.152], [2.904, 5.508, 20.059], [1.59, 2.092, 18.387], [2.704, 7.376, 18.098], [2.883, 3.774, 18.24], [8.125, 9.175, 20.106], [0.451, 2.479, 14.097], [0.094, 7.255, 23.351], [5.468, 5.17, 19.497], [1.566, 7.256, 21.959], [4.049, 9.003, 23.726], [7.933, 9.004, 22.246], [6.238, 1.091, 17.488], [6.12, 7.637, 19.461], [6.817, 7.255, 21.958], [1.24, 9.002, 23.776], [6.787, 6.025, 18.161], [9.298, 9.006, 23.721], [4.047, 5.508, 23.731], [6.967, 2.6, 16.413], [1.351, 6.241, 15.533], [7.78, 3.922, 16.436], [2.758, 6.923, 15.529], [10.444, 0.943, 14.153], [1.669, 4.755, 16.029], [9.478, 3.216, 14.196], [0.115, 8.984, 19.191], [3.658, 7.023, 16.76], [6.732, 8.993, 19.4], [6.868, 5.129, 16.24], [3.736, 10.41, 15.313], [9.342, 0.897, 15.339], [8.123, 0.068, 17.436], [5.807, 10.14, 18.917], [9.479, 0.157, 16.633], [0.503, 6.35, 14.357], [4.582, 9.271, 14.646], [9.006, 3.818, 15.578], [2.596, 9.692, 16.034], [4.772, 0.462, 16.363], [10.195, 9.322, 16.472], [3.505, 4.291, 13.886]]}, "structure_after_r2SCAN": {"cell_angstrom": [10.5, 10.5, 29.0], "elements": "O O Si O O O O Si Si O O Si O O O Si O O Si Si Si O O Si O O O Si O O Si Si O O O O O Si Si O O O Si Si O O Si O O Si O O O O O O O O O Si O Si Si O O O O Si Si O O Si Hf O O O Hf Hf O O O Hf O Hf O Hf Hf O O Hf Hf O O O O Hf O O O O Hf Hf O Hf Hf O O O O O O O O O Hf Hf Hf Hf O O O O O Hf O O Hf O O O O Hf O O O Hf Hf O O O Hf O O O P P O Be O Be O Be Be O P O O O P O O O O O O O", "tags": "1000101110101100011011011111001100111011010100010001010111100101000010001122121211112122222221222112121221121122111212221221111111121222112212211111111111111111111111", "positions_angstrom": [[9.718, 2.58, 10.695], [0.514, 7.755, 8.015], [7.578, 5.099, 6.054], [5.448, 2.96, 7.408], [10.432, 10.368, 10.83], [6.96, 9.418, 5.836], [9.669, 7.973, 11.915], [8.725, 3.583, 11.565], [2.558, 0.622, 9.375], [1.35, 4.02, 5.469], [0.412, 10.022, 13.375], [0.034, 3.964, 6.454], [1.278, 1.581, 9.472], [4.119, 8.783, 12.248], [3.249, 5.728, 5.7], [6.077, 6.374, 8.307], [7.47, 6.648, 5.48], [9.867, 6.375, 9.74], [10.271, 1.24, 9.985], [3.808, 7.034, 6.464], [5.98, 4.438, 10.542], [7.389, 3.631, 10.615], [5.039, 7.69, 5.635], [7.228, 9.644, 11.669], [1.027, 6.243, 11.756], [7.479, 9.021, 10.15], [6.249, 0.321, 11.024], [4.389, 5.226, 12.875], [6.71, 7.757, 7.74], [0.316, 5.029, 7.645], [6.287, 10.012, 9.542], [3.69, 9.121, 10.739], [4.504, 6.445, 7.838], [2.979, 3.756, 7.54], [8.728, 2.972, 13.051], [3.001, 0.079, 10.83], [9.144, 5.164, 11.838], [4.164, 3.02, 8.365], [9.981, 6.462, 11.356], [8.491, 10.22, 12.462], [4.05, 3.232, 5.217], [1.952, 5.822, 9.371], [5.555, 2.891, 5.801], [9.97, 9.568, 12.168], [9.461, 0.794, 8.648], [3.743, 1.508, 8.773], [9.966, 0.881, 7.118], [4.879, 9.164, 9.602], [0.534, 10.145, 6.806], [2.902, 4.169, 5.949], [2.411, 9.718, 8.545], [6.136, 5.946, 9.875], [6.595, 4.036, 5.289], [5.634, 4.532, 12.129], [0.008, 2.388, 6.841], [6.612, 8.549, 12.716], [4.959, 6.605, 13.598], [3.495, 5.712, 11.623], [2.632, 7.954, 10.459], [0.559, 6.25, 8.656], [9.084, 4.483, 5.888], [5.155, 8.168, 13.269], [1.488, 8.949, 7.459], [4.759, 3.726, 9.719], [8.576, 0.774, 6.308], [6.12, 1.372, 5.626], [6.996, 5.216, 7.589], [7.029, 0.372, 6.562], [2.316, 6.422, 10.829], [2.605, 8.134, 6.573], [6.599, 0.377, 8.187], [6.583, 7.89, 6.116], [2.495, 2.747, 14.772], [3.811, 8.642, 20.231], [6.951, 5.225, 23.831], [2.032, -0.023, 22.025], [1.966, 5.087, 18.293], [3.143, 8.724, 22.307], [3.63, 0.877, 14.437], [9.809, 3.476, 21.827], [1.097, 6.561, 16.98], [9.82, 7.081, 19.664], [0.64, 1.626, 20.026], [9.785, 3.512, 19.682], [4.509, 1.727, 23.796], [1.802, 8.698, 17.574], [0.557, -0.026, 23.413], [4.562, -0.022, 21.831], [9.758, 1.727, 23.787], [3.146, 1.727, 22.316], [8.393, 5.225, 22.304], [9.756, 5.23, 23.783], [6.953, 8.72, 23.832], [2.809, -0.169, 18.492], [1.7, 1.725, 23.84], [5.808, -0.028, 23.416], [4.56, 3.474, 21.832], [5.566, 1.785, 18.862], [8.596, 1.731, 20.059], [7.279, 3.473, 22.025], [4.643, 3.419, 19.718], [5.806, 6.972, 23.41], [8.75, 6.967, 18.075], [5.807, 3.473, 23.417], [8.395, 1.724, 22.309], [8.55, 3.859, 18.029], [0.737, 3.463, 18.304], [2.03, 3.475, 22.026], [2.318, 1.852, 16.472], [10.715, 0.651, 17.776], [9.807, 6.974, 21.82], [7.279, -0.026, 22.022], [8.605, 5.238, 20.176], [0.602, 5.54, 19.654], [9.864, 0.151, 19.704], [0.554, 3.475, 23.415], [4.629, 6.832, 19.606], [3.143, 5.227, 22.31], [1.699, 5.228, 23.834], [9.811, -0.021, 21.825], [5.361, 6.463, 17.549], [4.557, 6.972, 21.826], [6.952, 1.721, 23.836], [4.408, -0.034, 19.712], [3.381, 1.716, 20.208], [3.348, 5.226, 20.106], [2.016, 1.822, 18.387], [3.123, 7.166, 18.169], [3.309, 3.5, 18.272], [8.548, 8.895, 20.165], [0.681, 2.287, 14.085], [0.554, 6.974, 23.407], [5.907, 4.871, 19.556], [2.026, 6.975, 22.015], [4.51, 8.723, 23.782], [8.393, 8.724, 22.302], [6.607, 0.78, 17.499], [6.55, 7.357, 19.552], [7.277, 6.974, 22.014], [1.701, 8.722, 23.832], [7.208, 5.754, 18.234], [9.758, 8.726, 23.777], [4.508, 5.228, 23.787], [7.364, 2.316, 16.503], [1.758, 5.998, 15.601], [8.155, 3.647, 16.502], [3.169, 6.66, 15.639], [10.664, 0.759, 14.159], [2.018, 4.508, 16.102], [9.724, 3.055, 14.151], [0.538, 8.732, 19.229], [4.075, 6.784, 16.85], [7.169, 8.708, 19.425], [7.209, 4.831, 16.337], [4.066, 10.218, 15.315], [9.666, 0.67, 15.425], [8.524, -0.198, 17.532], [6.221, 9.842, 18.95], [9.855, -0.099, 16.686], [0.939, 6.141, 14.413], [4.898, 9.095, 14.639], [9.342, 3.585, 15.596], [2.926, 9.494, 16.038], [5.1, 0.249, 16.38], [10.56, 9.068, 16.503], [3.634, 4.154, 13.845]]}, "run_times": ["melt and quench of 2 cells with the learned potential PET-MAD, 64 runs (166 atoms): 2,256 to 5,092 s each on 4 vCPUs (AMD EPYC, Intel Xeon).", "r²SCAN relaxation, 126 runs (166 atoms): 120 to 810 s each on 16 vCPUs (AMD EPYC, Intel Xeon).", "HSE06 single point, 4 runs (166 atoms): 592 to 668 s each on 16 vCPUs (AMD EPYC, Intel Xeon)."]}